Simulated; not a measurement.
{"formula": "Y2OS2", "space_group": "P2_1/c", "property": "point defect", "of": {"defect": "Zr on Y's site", "site": ["Y", "4e", 0.0757, 0.1444, 0.3217]}, "method": {"name": "r²SCAN supercell at one k-point, searched from several starting structures in PBEsol, corrected for its size, and set against HSE06's band edges", "program": "VASP 6.6.1, with our DFT code for the band edges and the permittivity, and pydefect 0.10.1 for the correction"}, "notes": ["Charges from +1 to −1 were calculated, in a supercell of 60 atoms whose images lie 9.7 Å apart. There, at one mean-value k-point, away from Γ, VASP relaxed eleven defect structures with PBEsol, and then, with r²SCAN, the best at each charge that the defect held. A relaxation stops, often at its first step in the second functional, once it is predicted to gain under 4 meV more in the first or 8 meV in the second, and that gain is counted. One that runs out of steps may have up to 50 meV left. The size correction (after Kumagai and Oba) uses a static permittivity of 15.8 to 17.3 by axis. Of two sites it is on the one that is lowest at a charge of +1, by 0.21 eV in PBEsol. Its other charges were started only there, and on another site its levels may differ.", "The remaining notes are on the crystal's structure and ground state.", "The gap in r²SCAN is typically 20 to 30% too narrow, by our tests."], "caution": "Some of these results are doubtful; see the notes after them.", "structure": {"cell": {"a": 8.282, "b": 6.89, "c": 6.866, "beta": 99.48}, "sites": [["Y", "4e", 0.0757, 0.1444, 0.3217], ["Y", "4e", 0.3612, 0.5541, 0.2497], ["O", "4e", 0.1166, 0.0872, 0.6494], ["S", "4e", 0.1801, 0.6335, 0.5758], ["S", "4e", 0.4241, 0.2234, 0.4694]], "relaxed_in": "r²SCAN", "starting_structure": "a measured one from the Crystallography Open Database"}, "values": {"host_band_gap_eV": 3.58, "stable_charges": [1, 0], "further_charges_may_be_stable": true, "transition_levels": [{"charges": "+1/0", "above_valence_band_eV": 2.77, "below_conduction_band_eV": 0.81, "kind": "electron localised at the defect"}], "formation_energy_with_fermi_level_at_valence_band_top_eV": {"+1": -2.08, "0": 0.69}, "formation_energy_with_fermi_level_in_mid_gap_eV": -0.29, "growth_for_these_energies": {"favours_the_defect": "most", "chemical_potentials_from_elements_at_0_K_eV": {"Zr": -1.75, "Y": -3.07}, "in_equilibrium_with": ["the phases into which the crystal would decompose, in its place", "solid Y₂O₂S from the Materials Project", "solid ZrO₂ from the Materials Project", "solid ZrS (structure by analogy)"]}, "unpaired_electrons": {"+1": 0, "0": 1}, "capture_of_a_carrier": {"charge_before": 0, "captures": "hole", "zero_phonon_line_eV": 2.77, "relaxation_energy_eV": 0.52, "mean_phonon_energy_meV": 50, "huang_rhys_factor": 10.5, "classical_barrier_to_nonradiative_capture_eV": 2.44, "emission_peak_if_radiative_eV": 2.25, "emission_width_at_300_K_eV": 0.44}}, "ground_state": {"method": "r²SCAN", "program": "our DFT code", "energy_above_hull_meV_per_atom": 11, "magnetic_order": "none"}, "notes_on_the_results": {"notes": ["Aligned by the mean electrostatic potential, HSE06's valence-band top lies 0.43 eV below r²SCAN's, and its conduction-band bottom 0.19 eV above r²SCAN's, whose gap is 2.97 eV with the supercell's settings. Unless it is said below, a deep level stays put while those edges move, so its depth changes by that edge's shift.", "At the level (+1/0) the electron is localised on a single Zr (one with 3 O and 4 S neighbours). Its energy is taken from the orbital that it fills, in the distorted cell with that orbital empty, since r²SCAN would spread it out, and moves with the conduction-band bottom from r²SCAN to HSE06. It isn't known whether the defect can turn negative, since no starting structure put a second electron into the first one's distortion.", "At a charge of +1, it has 3 O at 2.08 to 2.14 Å and 3 S at 2.64 to 2.89 Å, where Y had 3 O at 2.25 to 2.29 Å and 3 S at 2.78 to 2.95 Å. At a charge of 0 the defect has the localised electron. 67% of its orbital is on one Zr. The Zr's 3 bonds to O, of 2.08 to 2.14 Å, lengthen by between 0.01 and 0.12 Å, and its 4 bonds to S, of 2.64 to 3.20 Å, change by between −0.01 and +0.07 Å.", "These energies put the crystal 11 meV per atom above its competing phases of other formulas, which is within the functional's error, so it is taken as level with them, which narrows the chemical potentials' range or fixes them.", "At a charge of 0 the defect can capture a hole from the valence-band top, which frees 2.77 eV. The atoms then move, by 1.5 amu^½ Å in mass-weighted distance, and give 0.52 eV to phonons, so the emission peaks at 2.25 eV. Of that relaxation, 0.21 eV is the correction for the cell's size, mostly for the ions' polarisation beyond it. The motion and its forces are only those within the cell. By the forces that set off that motion, the phonons' mean energy is 50 meV, and so the Huang–Rhys factor is 10. That makes the band 0.38 eV wide at half its height in the cold, and 0.44 eV at 300 K. The two states' parabolas cross 2.4 eV up, which is the classical barrier to capture without light. Any error in HSE06's gap passes into these energies. Stiff modes rule the phonons' mean energy, so the Huang–Rhys factor is a lower bound. In our tests in GaN, this method's emission peaks were 0.15 to 0.9 eV too low.", "Where Zr has a partly filled d or f shell, its levels are less sure, since r²SCAN misplaces such a shell. At a charge of −1 the extra electrons spread widely from each of the search's usual starting structures that settled in PBEsol, whose conduction band lies too low. So four distorted starting structures were relaxed again at a k-point where that band lies 0.06 eV higher. None gave a settled structure with those electrons localised in the gap. A DX centre isn't ruled out.", "O₂ is taken as no richer than at 1000 K and 1 bar, and all else is at 0 K. With the Fermi level less than 2.08 eV above the valence-band top its energy is below zero, so it would form until it had pushed the Fermi level back.", "Only the nearest neighbours are listed, so longer bonds may be left out. HSE06 often makes so wide a gap too narrow, by a few tenths of an eV or, in the widest, by over 2 eV, so levels may lie further from one edge or both than is given, and one just inside the true gap may be missed. The edges' error also passes into the formation energies of charged states, and of those with a shallow or localised carrier."], "on_the_method": {"known_error": "Twenty donors' levels were 0.15 eV from measured ones on average, but the seven deeper than 0.1 eV were 0.4 off and the worst 1.4; formation energies were 0.5 eV off for Schottky and Frenkel pairs, nearly all in halides, and a like calculation of neutral oxygen vacancies was 0.8 eV off."}}, "run_times": {"this_property": ["Our DFT code, r²SCAN single point (20 atoms, 24 k-points): 11 s on 4 vCPUs (AMD EPYC).", "Our DFT code, HSE06 single point with band energies (20 atoms, 24 k-points, bands at 1 k-point): 1.8 min on 16 vCPUs (AMD EPYC).", "Our DFT code, r²SCAN single point with band energies (20 atoms, 54 k-points, bands at 4 k-points): 18 s on 4 vCPUs (AMD EPYC).", "Our DFT code, r²SCAN DFPT Γ-point phonons, permittivity and Born charges with their ground state (20 atoms, 24 k-points, further k-points of its own for the field's response): 55 s on 16 vCPUs (AMD EPYC).", "pydefect, finite-size charge corrections, 17 runs: 2 to 6 s each on 4 vCPUs (AMD EPYC), summing to 53 s.", "Its runs, timed or not, include those on the perfect crystal, and any on an element, but not those behind its hull of competing phases."]}}